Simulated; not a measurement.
{"formula": "SrAu3Ge", "space_group": "P4/nmm", "property": "Raman spectrum", "method": {"name": "harmonic modes at Γ, from force constants by perturbation theory in r²SCAN", "program": "The DFT code, with our own scripts for the modes and their symmetries", "known_error": "In our tests on 8 metals, half of 23 measured Raman lines were met within 2.1%, but three were 13 to 15% off."}, "notes": ["Only a few kinds of bond are examined in naming a mode's motion, so it may also stretch others.", "The lines' areas aren't calculated.", "The k-points can move a metal's low modes far: in our tests a denser mesh raised one by half in one metal, and made a large imaginary one real in another.", "The values leave out spin–orbit coupling."], "caution": "Some of these results are doubtful; see the notes after them.", "structure": {"origin_choice": 2, "cell": {"a": 6.306, "c": 5.568}, "sites": [["Sr", "2a", 0.75, 0.25, 0], ["Au", "2c", 0.25, 0.25, 0.1756], ["Au", "4e", 0, 0, 0.5], ["Ge", "2c", 0.25, 0.25, 0.7309]], "relaxed_in": "r²SCAN", "starting_structure": "a measured one from the Crystallography Open Database"}, "values": {"lines_allowed_by_symmetry": 6, "strongest_line_cm-1": null, "strongest_line_percent_of_area": null, "strongest_line_efficiency_1e-9_per_cm_per_sr": null, "total_efficiency_1e-9_per_cm_per_sr": null, "lines": [{"frequency_cm-1": 58, "symmetry": "Eg", "kinetic_energy_and_motion": "Au 89%"}, {"frequency_cm-1": 83, "symmetry": "B1g", "kinetic_energy_and_motion": "Sr 100%"}, {"frequency_cm-1": 87, "symmetry": "A1g", "kinetic_energy_and_motion": "Au 85%, Ge 15%"}, {"frequency_cm-1": 108, "symmetry": "Eg", "kinetic_energy_and_motion": "Sr 83%"}, {"frequency_cm-1": 169, "symmetry": "Eg", "kinetic_energy_and_motion": "Ge 93%; stretches Au–Ge"}, {"frequency_cm-1": 222, "symmetry": "A1g", "kinetic_energy_and_motion": "Ge 85%, Au 15%; stretches Au–Ge"}], "optical_modes_by_where_symmetry_allows_them": {"Raman": "2A1g + B1g + 3Eg", "infrared": "4A2u + 5Eu", "neither Raman nor infrared": "A1u + 2B1u + B2u"}}, "ground_state": {"method": "r²SCAN", "program": "dft", "energy_above_hull_meV_per_atom": 0, "magnetic_order": "none"}, "notes_on_the_results": {"notes": ["In r²SCAN the crystal has no gap, so any laser would be in resonance.", "The lowest frequency is too near zero to tell whether the crystal would distort, since for such a vibration a real one under 20 cm⁻¹ can't be told from an imaginary one.", "A separate calculation of its harmonic spectrum, by frozen waves, found no imaginary mode at its own wavevectors."]}, "run_times": {"this_property": ["r²SCAN DFPT Γ-point phonons with their ground state (10 atoms, 384 k-points): 15 min on 16 vCPUs (AMD EPYC)."]}}